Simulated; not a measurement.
{"material": "amorphous Si₇₂Y₂₈ oxynitride with 10% N", "family": "silicate glasses and oxynitrides", "design": {"base": "Si", "second": "Y", "second_percent": 28, "third": null, "third_percent": 0, "fourth": null, "fourth_percent": 0, "nitrogen": 10}, "nominal_atomic_percent": {"N": 6.39, "O": 57.53, "Si": 25.98, "Y": 10.1}, "method": "One cell of this glass, which learned potentials quenched from the melt and DFT then relaxed. One cell's values scatter about the glass's. Springs kept the hot anions from pairing. So fast a quench leaves more disorder than a real glass has, and the composition may really crystallise or unmix. VASP then calculated the cells in r²SCAN+rVV10 at one k-point, without spin. A cell counts as relaxed if no force is over 0.15 eV/Å. A learned potential proposes how the ions follow a strain or a field, and directions in which it slides are pinned. That can leave one cell's modulus a fifth too high. The moduli are Voigt's averages, an upper bound. Neighbours are counted within 1.32 times the cation's usual distance to its three nearest anions, and their means are over the cations. The mean bond length averages each kind of bond's median. The formation energy is from the elements' crystals and molecules, whose runs had their own cutoff and k-meshes, with no correction. The electrons' responses are plain r²SCAN's. The spectrum is of independent electrons on a finer mesh, with the empty bands raised by HSE06's shift. Tauc's line is fitted where α is 30,000 to 200,000 per cm, and no gap is given where it ends well below the cells' lowest transitions. The index is at 633 nm, from ε∞ in a finite field, with that spectrum's dispersion.", "check_against_measurements": {"summary": "Against measurements on dense films and bulk glasses of oxides and oxynitrides, this method's mean error, and its root-mean-square error in a change, were: density 1% low and 5% (45 cases); Young's modulus 18% low and 21% (29 cases); index 1% high and 3% (34 cases); dielectric constant κ 3% low and 37% (76 cases); Tauc gap 13% low and 23% (31 cases, and 1 with no value). Over amorphous materials of all sorts, they were 1% high and 2% for 50 bond lengths, and 1% high and 13% for 53 coordination numbers. No formation energy or thermal conductivity was compared.", "properties": {"density": {"bar": "met", "least_change_taken_as_resolved": "12%"}, "Young's modulus": {"bar": "missed, with an error in a change of 21% (23% among films), against a bar of 11% and 64% for predicting no change", "least_change_taken_as_resolved": "26%"}, "refractive index": {"bar": "missed, with an error in a change of 4.1% among films, against a bar of 3.5% and 19% for predicting no change", "least_change_taken_as_resolved": "7%"}, "dielectric constant κ": {"bar": "missed, with an error in a change of 37% (45% among films), against a bar of 15% and 90% for predicting no change", "least_change_taken_as_resolved": "57%"}, "Tauc gap": {"bar": "missed, with an error in a change of 23%, against a bar of 9% and 39% for predicting no change", "least_change_taken_as_resolved": "26%"}, "mean bond length": {"bar": "missed, with an error in a change of 2.7% among films, against a bar of 2% and 22% for predicting no change", "least_change_taken_as_resolved": "4%"}, "mean coordination number": {"bar": "missed, with an error in a change of 13% (15% among films), against a bar of 10% and 69% for predicting no change", "least_change_taken_as_resolved": "17%"}}}, "atoms_in_the_cell": {"N": 7, "O": 58, "Si": 26, "Y": 11}, "density_g_per_cm3": 3.409, "youngs_modulus_gpa": 82.151, "mean_coordination": 4.892, "mean_bond_length_angstrom": 1.941, "formation_energy_ev_per_atom": -2.984, "static_dielectric_constant": 8.98, "refractive_index": 1.718, "tauc_gap_ev": 5.694, "bulk_modulus_gpa": 75.59, "shear_modulus_gpa": 31.144, "electronic_dielectric_constant": 2.897, "hse06_gap_between_levels_at_gamma_ev": 5.212, "failures": [], "structure_from_the_learned_potential": {"cubic_cell_side_angstrom": 11.052, "positions_angstrom": {"N": [[0.959, 2.088, 0.057], [2.474, 7.161, 1.985], [3.763, 8.974, 7.925], [1.415, 1.215, 8.29], [10.272, 6.822, 10.903], [7.004, 8.341, 4.425], [3.268, 4.909, 5.253]], "O": [[5.755, 3.566, 0.487], [5.236, 7.5, 9.664], [10.605, 7.132, 2.679], [3.795, 2.73, 7.446], [10.18, 6.301, 6.027], [1.686, 4.687, 0.809], [5.08, 9.802, 5.691], [10.622, 5.778, 8.51], [4.266, 1.072, 4.114], [10.401, 0.165, 9.796], [8.789, 10.053, 5.641], [3.317, 0.246, 6.844], [9.205, 8.92, 0.975], [0.856, 8.872, 0.683], [8.989, 9.963, 3.205], [4.099, 5.858, 0.114], [10.578, 0.166, 1.568], [0.511, 9.243, 5.354], [0.978, 4.521, 6.688], [0.391, 8.791, 9.232], [7.09, 6.365, 10.638], [3.286, 9.584, 0.688], [8.3, 5.5, 4.411], [7.774, 4.109, 2.07], [10.556, 10.258, 7.44], [10.97, 0.665, 5.335], [5.107, 10.335, 2.319], [2.802, 3.529, 9.901], [8.588, 4.47, 10.786], [1.406, 7.124, 6.804], [3.988, 1.056, 9.367], [8.037, 0.281, 1.072], [8.852, 8.91, 9.031], [10.453, 2.711, 8.963], [6.846, 0.094, 4.099], [5.488, 8.178, 1.017], [8.169, 5.1, 7.078], [6.096, 7.853, 7.138], [6.169, 4.798, 8.493], [5.081, 4.006, 3.256], [5.782, 5.228, 5.857], [1.853, 6.826, 10.345], [1.834, 2.65, 5.237], [5.773, 10.868, 8.016], [10.033, 2.845, 1.605], [6.476, 1.716, 9.785], [5.547, 10.444, 10.696], [6.087, 5.883, 1.505], [5.884, 1.768, 2.208], [1.953, 9.52, 3.072], [8.528, 6.363, 1.777], [1.205, 1.784, 2.697], [0.843, 5.041, 4.058], [6.493, 2.93, 6.475], [3.477, 2.78, 1.391], [4.025, 6.325, 7.545], [4.63, 7.259, 5.039], [9.768, 3.695, 5.375]], "Si": [[2.587, 6.151, 0.641], [2.205, 8.813, 1.626], [5.538, 0.517, 3.24], [4.889, 9.653, 0.878], [0.122, 1.667, 1.543], [4.765, 7.649, 8.173], [5.014, 3.167, 1.883], [0.566, 7.795, 10.557], [9.166, 10.399, 1.656], [10.125, 9.839, 8.965], [0.356, 1.493, 9.562], [4.551, 10.23, 7.157], [0.336, 5.982, 7.101], [7.584, 5.295, 0.876], [5.539, 0.452, 9.498], [1.751, 4.288, 5.176], [7.825, 9.824, 4.314], [10.375, 10.279, 5.787], [4.267, 5.944, 5.998], [9.096, 5.113, 5.738], [9.703, 7.425, 1.354], [5.808, 8.352, 5.564], [3.042, 1.437, 8.044], [5.513, 6.805, 0.127], [6.662, 4.397, 7.043], [2.319, 3.178, 0.317]], "Y": [[1.193, 7.37, 3.97], [1.648, 9.17, 7.4], [0.037, 2.404, 6.698], [6.377, 6.039, 3.589], [4.586, 2.965, 5.323], [8.526, 6.766, 9.069], [1.956, 0.517, 4.124], [4.899, 3.42, 9.469], [10.728, 4.484, 10.355], [7.697, 2.319, 0.642], [9.813, 4.614, 3.012]]}}, "structure_relaxed_by_dft": {"cubic_cell_side_angstrom": 11.003, "positions_angstrom": {"N": [[1.006, 1.998, 0.03], [2.461, 7.099, 1.974], [3.773, 9.023, 7.879], [1.415, 1.149, 8.215], [10.17, 6.739, 10.874], [6.985, 8.336, 4.402], [3.219, 4.966, 5.201]], "O": [[5.995, 3.775, 0.495], [5.191, 7.499, 9.648], [10.498, 6.982, 2.678], [3.79, 2.829, 7.435], [10.175, 6.282, 6.01], [1.69, 4.601, 0.874], [5.12, 9.836, 5.666], [10.54, 5.723, 8.493], [4.29, 1.119, 4.04], [10.342, 0.123, 9.767], [8.713, 10.048, 5.66], [3.369, 0.367, 6.751], [9.127, 8.816, 1.037], [0.826, 8.786, 0.696], [9.042, 9.923, 3.254], [4.06, 5.766, 0.065], [10.608, 0.106, 1.587], [0.478, 9.138, 5.352], [0.972, 4.478, 6.677], [0.352, 8.704, 9.2], [6.954, 6.199, 10.601], [3.238, 9.539, 0.661], [8.277, 5.518, 4.411], [7.732, 3.981, 2.148], [10.483, 10.197, 7.417], [10.944, 0.633, 5.291], [5.065, 10.314, 2.289], [2.584, 3.615, 9.721], [8.562, 4.384, 10.781], [1.431, 7.09, 6.878], [3.938, 1.147, 9.338], [8.05, 0.226, 1.093], [8.763, 8.816, 9.002], [10.398, 2.649, 8.921], [6.862, 0.139, 4.008], [5.455, 8.166, 1.009], [8.119, 5.113, 7.057], [6.097, 7.862, 7.134], [6.121, 4.732, 8.446], [5.017, 3.966, 3.215], [5.727, 5.216, 5.841], [1.787, 6.716, 10.312], [1.856, 2.629, 5.223], [5.767, 10.936, 7.993], [10.053, 2.765, 1.592], [6.395, 1.814, 9.824], [5.496, 10.437, 10.628], [5.966, 5.907, 1.587], [5.9, 1.772, 2.073], [1.953, 9.452, 3.08], [8.383, 6.238, 1.761], [1.357, 1.756, 2.63], [0.797, 4.975, 4.04], [6.511, 2.915, 6.357], [3.692, 2.834, 1.015], [4.013, 6.344, 7.536], [4.615, 7.291, 5.049], [9.702, 3.669, 5.374]], "Si": [[2.554, 6.069, 0.652], [2.185, 8.751, 1.627], [5.548, 0.559, 3.157], [4.844, 9.633, 0.85], [0.21, 1.605, 1.533], [4.749, 7.68, 8.151], [5.115, 3.219, 1.807], [0.511, 7.709, 10.529], [9.185, 10.305, 1.685], [10.035, 9.752, 8.93], [0.366, 1.431, 9.498], [4.565, 10.283, 7.116], [0.351, 5.944, 7.117], [7.379, 5.094, 0.892], [5.488, 0.546, 9.477], [1.737, 4.266, 5.158], [7.809, 9.812, 4.297], [10.314, 10.21, 5.76], [4.224, 5.963, 5.983], [9.069, 5.111, 5.728], [9.567, 7.293, 1.372], [5.808, 8.367, 5.562], [3.025, 1.511, 7.982], [5.455, 6.771, 0.155], [6.628, 4.361, 6.994], [2.295, 3.156, 0.22]], "Y": [[1.16, 7.28, 3.959], [1.632, 9.151, 7.397], [10.993, 2.371, 6.661], [6.38, 6.119, 3.613], [4.561, 2.981, 5.282], [8.418, 6.662, 9.065], [2.009, 0.498, 4.131], [4.764, 3.551, 9.531], [10.686, 4.424, 10.313], [7.798, 2.255, 0.61], [9.729, 4.567, 2.979]]}}, "run_times": ["melt and quench on the learned potential PET-MAD-S 1.6 (with VASP's single points, to correct its pressure), 6 runs (97 to 102 atoms): 4,590 to 4,998 s each on 4 vCPUs (AMD EPYC).", "r²SCAN+rVV10 relaxation in VASP, 6 runs (97 to 102 atoms): 293 to 845 s each on 16 vCPUs (AMD EPYC).", "r²SCAN response to a field in VASP, 4 runs (97 to 102 atoms): 978 to 2,554 s each on 16 vCPUs (AMD EPYC, Intel Xeon).", "r²SCAN+rVV10 force constants in VASP, 4 runs (97 to 102 atoms): 621 to 812 s each on 16 vCPUs (AMD EPYC).", "r²SCAN+rVV10 elastic constants in VASP, 6 runs (97 to 102 atoms): 613 to 1,175 s each on 16 vCPUs (AMD EPYC, Intel Xeon).", "HSE06 levels in VASP, 4 runs (97 to 102 atoms): 125 to 207 s each on 16 vCPUs (AMD EPYC, Intel Xeon).", "r²SCAN optical spectrum in VASP, 4 runs (97 to 102 atoms): 439 to 636 s each on 16 vCPUs (AMD EPYC, Intel Xeon)."]}